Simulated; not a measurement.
{"formula": "Nb3Ni2Si", "space_group": "Fd-3m", "property": "core-level shift in X-ray photoemission", "of": {"line": "Nb 3d", "reference": "niobium, in space group 229"}, "method": {"name": "r²SCAN without spin–orbit coupling, with a core electron lifted to the Fermi level on one atom in a supercell of 24 atoms, and the valence electrons relaxed (ΔSCF). Our own script subtracts the reference crystal's result", "program": "VASP 6.6.1", "known_error": "In our tests on 43 lines of metals it missed the measured shifts by 0.3 eV on average, and Pd's and Pt's in intermetallics were about 0.6 too high."}, "notes": ["A positive shift is a higher binding energy than the reference's. The initial-state part is from the level's depth in the ground state, and the screening part is positive where the hole is screened less well than in the reference. Satellites, vibrations and surfaces are left out.", "The level's depth is from the crystal's own cell, and the screening part from two runs of the supercell with the same settings, with the hole and without. There the hole's atom is a species of its own, and the others may have softer PAW files.", "The reference was calculated at its measured structure."], "values": {"binding_energy_from_the_fermi_level_eV": 202.94, "binding_energy_shift_eV": 0.64, "initial_state_part_eV": 0.69, "screening_part_eV": -0.04, "counted_from": "the Fermi level", "reference_counted_from": "the Fermi level"}, "structure": {"origin_choice": 2, "cell": {"a": 11.153}, "sites": [["Nb", "48f", 0.4212, 0.125, 0.125], ["Ni", "32e", 0.2071, 0.2071, 0.2071], ["Si", "16c", 0, 0, 0]], "relaxed_in": "r²SCAN", "starting_structure": "a calculated one from the Materials Project"}, "ground_state": {"method": "r²SCAN", "program": "our DFT code", "energy_above_hull_meV_per_atom": 56, "magnetic_order": "none"}, "run_times": {"this_property": ["VASP, r²SCAN ground state with its core levels, 2 runs: 19 s (1 atom, 23×23×23 k-mesh) and 10 min (24 atoms, 7×7×7 k-mesh) on 16 vCPUs (AMD EPYC).", "VASP, r²SCAN ΔSCF core-level binding energy from a ground state and a core-hole run, 2 runs (4×4×4 k-mesh): 7.2 min (27 atoms) and 9.4 min (24 atoms) on 16 vCPUs (AMD EPYC).", "Together these used 7.3 vCPU-hours.", "Its runs, timed or not, include those on its reference."]}}